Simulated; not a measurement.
{"formula": "Y2ScAl3", "space_group": "P4/mmm", "property": "relaxed structure and formation energy", "method": {"name": "r²SCAN", "program": "dft", "known_error": "On alloys and other crystals with few anions or none in our tests, it missed measured formation enthalpies by 0.05 eV per atom and volumes by 1.5% on average. Its competing phases and elements may have used any of our builds. Put on one zero, their energies agreed within 0.13 meV per atom in nine of ten, but about one magnetic run in fifty ended in another state."}, "notes": ["A learned potential took the relaxation's first steps, and DFT finished it. No distortion of lower symmetry was looked for, except any that an order of spins or orbitals brings, so the crystal may be unstable against one.", "The hull is built from a list of measured and predicted phases of these elements, in the same method. Most of those were relaxed by a learned potential and then loosely by DFT, which in a few left the potential's cell as it was.", "In our tests the cohesive energies of 22 transition metals missed by 0.4 eV per atom on average, and a compound carries its elements' errors in proportion.", "The states at the Fermi level are averaged over about 0.1 eV.", "A label such as Al1 counts that element's sites, in the structure's order.", "The formation energy is relative to hcp Y (ferromagnetic in r²SCAN, unlike the real metal; the moments lower that metal by about 40 meV per Y atom), hcp Sc (ferromagnetic in r²SCAN, unlike the real metal; the moments lower that metal by about 40 meV per Sc atom) and fcc Al."], "values": {"formation_energy_eV_per_atom": -0.445, "energy_above_hull_meV_per_atom": 41, "cohesive_energy_eV_per_atom": 4.29, "band_gap_eV": 0.0, "states_at_fermi_level_per_eV_per_atom": 0.4, "unenhanced_sommerfeld_coefficient_mJ_per_K2_per_mol_of_atoms": 0.95, "density_g_per_cm3": 3.83, "volume_Å3_per_atom": 21.97, "magnetic_order": "none", "dimensions_of_bonding": 3, "is_polar": false, "nearest_neighbours_Å": {"Sc–Al": 2.93, "Y–Al": 3.11}, "neighbours": {"Y": "8 Al (4 at 3.11 and 4 at 3.14 Å), 1 Sc at 3.44 Å and 4 Y at 3.53 Å", "Sc": "8 Al at 2.93 Å, 2 Y at 3.44 Å and 4 Sc at 3.53 Å", "Al1": "8 Y at 3.11 Å", "Al2": "4 Sc at 2.93 Å, 1 Al at 3.08 Å and 4 Y at 3.14 Å"}, "lowest_mixture_of_other_formulas": [{"formula": "YAl", "space_group": "Pbcm", "share_of_atoms": 0.667, "formation_energy_eV_per_atom": -0.479, "structure_is_by_analogy": true}, {"formula": "ScAl", "space_group": "Pbam", "share_of_atoms": 0.333, "formation_energy_eV_per_atom": -0.479, "structure_is_from": "OQMD"}], "energy_above_that_mixture_meV_per_atom": 34}, "structure": {"cell": {"a": 3.529, "c": 10.588}, "sites": [["Y", "2g", 0, 0, 0.325], ["Sc", "1a", 0, 0, 0], ["Al", "1d", 0.5, 0.5, 0.5], ["Al", "2h", 0.5, 0.5, 0.1456]], "relaxed_in": "r²SCAN", "before_relaxation": {"source": "a calculated one from the Alexandria database", "space_group": "P4/mmm", "cell": {"a": 3.529, "c": 10.623}, "sites": [["Y", "2g", 0, 0, 0.3251], ["Sc", "1a", 0, 0, 0], ["Al", "1d", 0.5, 0.5, 0.5], ["Al", "2h", 0.5, 0.5, 0.1463]]}}, "notes_on_the_results": {"notes": ["The crystal lies 41 meV per atom above another structure of this formula, one from our own calculations in space group P6_3/mmc. That structure has a formation energy of −0.486 eV per atom and 22.2 Å³ per atom, and is listed with 12 atoms in its primitive cell. On its own mesh of k-points, that structure's gap is zero in r²SCAN.", "The relaxed crystal is itself among the listed phases, one from Alexandria.", "No lower state came from starting with parallel or opposed spins."]}, "run_times": {"relaxation_and_ground_state": ["The learned potential PET-MAD, first guess at the structure, which DFT may not use (6 atoms): 16 s on 4 vCPUs (Intel Xeon).", "r²SCAN single point, 10 runs: from 6 s (6 atoms, 256 k-points, light settings) to 19 s (12 atoms, 128 k-points, spin-polarised, light settings) on 4 vCPUs (AMD EPYC), summing to 1.8 min.", "r²SCAN relaxation (6 atoms, 288 k-points, 4 steps): 10 s on 4 vCPUs (AMD EPYC).", "r²SCAN single point with band energies (6 atoms, 324 k-points, bands at 164 k-points): 10 s on 4 vCPUs (AMD EPYC).", "Together these used 9.6 vCPU-minutes."]}}